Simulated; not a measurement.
{"step": "CH3* → CH2* + H*", "covered_by": "CH3*, 8 in the cell, or 7.1 a nm²", "face": "Mo(110)", "about": "Part of a network of reactions for the thermal atomic layer deposition of Mo on itself. The slab was cut from the crystal at rev-vdW-DF2's lattice (a = 3.149 Å), and is 6.7 Å thick, with its lowest 50% of atoms held. In rev-vdW-DF2's tests of this slab with Cl, CO and an adatom, a finer k-mesh than the energies' moved an energy of adsorption by up to 0.03 eV (1.5%), a wider cell (where the site was the same) by 0.02 eV (0.8%), and more held layers by 0.02 eV (0.9%), where the percentages are of those energies' mean size. ", "method": "Plane-wave PAW DFT in our DFT code. rev-vdW-DF2 made the structures and vibrations, from starts that learned potentials proposed, and r²SCAN+rVV10, optB88-vdW and RPBE are single points on those structures. optB88-vdW is close kin to rev-vdW-DF2, so their agreement shows little. RPBE has no dispersion, so it binds large fragments too weakly, to the slab and to each other. A star marks what is adsorbed. Energies are electronic, with no zero-point energy unless they say so. PET-MAD ran with D3 dispersion. The slab is Mo64, with its lowest 32 atoms held, in a cell of 1.12 nm² by 22.5 Å, with a dipole correction. Its k-mesh is 2×2 shifted for structures and 3×3 for energies, which are extrapolated from a Gaussian smearing of 0.2 eV. Each energy had a search for lower electronic states. rev-vdW-DF2's also tested for a magnet, and the other methods have spin only where it found one. In a bond or a structure the slab's atoms are marked (s) and the layer's (l), and z is from the slab's highest atom under the layer alone. Atoms count as bonded within 1.22 times the sum of their covalent radii plus 0.1 Å, and hollows of different stacking aren't told apart. Wavenumbers are with the slab held still, so by the reduced mass the stretch of a bond to one of its atoms is too low, by up to about half where that atom is much the lighter. The layer is held still too, so the stretch of a heavy atom's bond to one of its light atoms can be several times too low. The layer's copies are spectators, and whatever the equation names is added to them. Every structure has that same count, which stay whole on the slab but are arranged anew, and its energy is taken against the layer alone, as its own search arranged it, which needn't be the lowest way. What is added can squeeze the spectators into the rest of a small cell, which can cost more than on a wide face at this coverage. Only a metal atom that is added, bare or in a complex, may bond to spectators, and not if one of its ligands is their like. Any other bond to one counts as another species, and so as another step. Whether such a layer would form, or last at a process's temperature, isn't tested here. Each reactant and product is at its lowest found, in a cell of its own with the whole layer.", "the_layer_alone_in_rev-vdW-DF2": {"copies_by_their_bonds": {"C to 2 Mo; H to 1 Mo": 3, "C to 3 Mo": 3, "C to 2 Mo": 2}}, "search": "The learned potential PET-MAD began 18 scans and 40 guesses with the bonds half made, tried tops in 112 further arrangements of the spectators, and refined the lowest. DFT tried 3 of its lowest paths, and a lower one may exist. Moves between sites, of the spectators too, are taken to be faster than the step.", "known_errors": ["Against 15 barriers of small molecules on Ru, Rh, Ir and NiAl, derived from measurements (three are those of functionals that match molecular beams, one of them RPBE), the mean absolute error was 0.41 eV (46% of the mean size) in rev-vdW-DF2, 0.50 (55%) in r²SCAN+rVV10, 0.35 (39%) in optB88-vdW and 0.16 (18%) in RPBE. On average rev-vdW-DF2 put the 7 from the gas 0.56 eV (77%) too low, the 5 splittings on the surface 0.29 eV (31%) too low and the 3 recombinations 0.28 eV (22%) too high. In rev-vdW-DF2, 29 differences between them of over 0.2 eV (0.87 on average) were 58% off, and 86% had the right sign. So rev-vdW-DF2 missed our pass mark (0.2 eV and 25%, with differences under 50% off and 85% right in sign). RPBE met it. Trends between faces are barely tested. No measured case had a halogen, a precursor or a large ligand, or was on Mo or a silicide.", "That check is of clean faces. Among spectators only two values were checked, water's binding among O on Ru and CO's barrier to burning among O on Rh (with 0.44 of a layer, against the measured 0.5), and the mean absolute error was 0.18 eV (20% of the mean size) in rev-vdW-DF2, 0.33 (37%) in r²SCAN+rVV10, 0.18 (21%) in optB88-vdW and 0.27 (30%) in RPBE. These are too few for a pass.", "A lower arrangement may exist. A fragment that is no step's reactant has seldom had such a start.", "Of 161 random states and tops on covered faces, a search twice as long from another seed found one lower by over 0.1 eV for 29 (18%), by 1.12 eV at most, and only a higher one for 25. It found one for 1 of the 2 that had none.", "In 14 random cases with no spin in the narrower cells, VASP's r²SCAN+rVV10 gave the saddles' heights over their two ends within 0.008 eV of this program's on average (1.0% of their mean size), and 0.04 eV at worst."], "outcome": "The top is a saddle that was converged on DFT's forces, with a negative curvature along its mode. DFT relaxations from its two sides gave the structures before and after it. Those could stop at 0.05 eV/Å, so either may be a shelf and no true minimum.", "top_above_the_reactants_eV": {"covered": {"rev-vdW-DF2": 0.59, "r²SCAN+rVV10": 0.62, "optB88-vdW": 0.65, "RPBE": 0.63, "range": "0.06 eV, 10% of their mean size (0.06 eV without RPBE)"}, "clean": {"rev-vdW-DF2": 0.65, "r²SCAN+rVV10": 0.68, "optB88-vdW": 0.69, "RPBE": 0.69}}, "top_above_the_products_eV": {"covered": {"rev-vdW-DF2": 0.95, "r²SCAN+rVV10": 1.09, "optB88-vdW": 0.92, "RPBE": 0.89, "range": "0.20 eV, 21% of their mean size (0.17 eV without RPBE)"}, "clean": {"rev-vdW-DF2": 0.89, "r²SCAN+rVV10": 1.0, "optB88-vdW": 0.9, "RPBE": 0.89}}, "reaction_energy_eV": {"covered": {"rev-vdW-DF2": -0.37, "r²SCAN+rVV10": -0.47, "optB88-vdW": -0.27, "RPBE": -0.26, "range": "0.21 eV, 61% of their mean size (0.20 eV without RPBE)", "signs": "agree"}, "clean": {"rev-vdW-DF2": -0.24, "r²SCAN+rVV10": -0.32, "optB88-vdW": -0.21, "RPBE": -0.2}}, "rise_of_the_top_from_the_clean_face_eV": {"rev-vdW-DF2": 0.71, "r²SCAN+rVV10": 0.78, "optB88-vdW": 0.7, "RPBE": 0.93, "range": "0.23 eV, 29% of their mean size (0.08 eV without RPBE)", "signs": "agree"}, "rates": {"about": "By transition-state theory, at kT/h over the highest in free energy of the top and the two sides, with no tunnelling, diffusion or count of equivalent paths. Where two fragments meet, a constant is per site, and is to be multiplied by both coverages. The adsorbate's atoms vibrate harmonically on a rigid slab, with imaginary modes and those under 50 cm⁻¹ raised to that, which understates the entropy of what is loosely bound. They leave out the layer's own vibrations and the entropy of its arrangements.", "°C": [200, 300, 400], "forward": {"rev-vdW-DF2_zero_point_change_to_the_top_eV": -0.15, "rev-vdW-DF2_prefactor_over_the_top_at_300_°C_per_s": "6.9e+12", "log10_rate_constant_per_s": {"rev-vdW-DF2": [8.1, 9.0, 9.6], "r²SCAN+rVV10": [7.8, 8.7, 9.4], "optB88-vdW": [7.5, 8.5, 9.2], "RPBE": [7.7, 8.6, 9.3], "range": [0.6, 0.5, 0.4], "range_without_RPBE": [0.6, 0.5, 0.4]}}, "backward": {"rev-vdW-DF2_zero_point_change_to_the_top_eV": -0.01, "rev-vdW-DF2_prefactor_over_the_top_at_300_°C_per_s": "1.3e+13", "log10_rate_constant_per_s": {"rev-vdW-DF2": [3.0, 4.8, 6.1], "r²SCAN+rVV10": [1.6, 3.6, 5.1], "optB88-vdW": [3.4, 5.1, 6.4], "RPBE": [3.7, 5.4, 6.6], "range": [2.1, 1.8, 1.5], "range_without_RPBE": [1.8, 1.5, 1.3]}}}, "in_rev-vdW-DF2": {"apart": {"CH3*": "C to 2 Mo; H to 1 Mo", "CH2*": "C to 3 Mo; H to 1 Mo", "H*": "H to 3 Mo"}, "along_the_path": {"before": {"eV_against_the_top_on_the_structures_mesh": -0.58, "parting_C1–H2_Å": 1.13, "bonded": "C to 2 Mo; H to 1 Mo"}, "top": {"eV_against_the_top_on_the_structures_mesh": 0.0, "parting_C1–H2_Å": 1.58, "bonded": "C to 2 Mo; H to 1 Mo"}, "after": {"eV_against_the_top_on_the_structures_mesh": -0.52, "parting_C1–H2_Å": 2.69, "bonded": "C to 2 Mo; H to 3 Mo"}}, "at_the_top": {"bonds_to_the_slab_Å": {"C1–Mo(s)": [2.22, 2.23], "H2–Mo(s)": [1.81]}, "own_bonds_Å": {"C1–H3": 1.11, "C1–H4": 1.11}, "bader_charge_e": -0.76, "bader_charges_e": {"C1": -0.57, "H2": -0.18, "H3": -0.0, "H4": -0.02}, "work_function_eV": {"the_layer_alone": 3.7, "with_it": 3.79}, "wavenumbers_cm-1": "1036i 199 321 434 499 567 711 945 1344 1645 2881 2916", "to_the_nearest_spectators_Å": ["H2–H(l) 2.02", "H3–H(l) 2.09", "H4–H(l) 2.13"], "structure_Å": "C1 0.00 0.00 1.68; H2 1.23 -0.93 1.32; H3 -0.76 -0.45 2.35; H4 0.75 0.48 2.34; Mo(s) 0.23 -1.23 -0.16; Mo(s) -0.72 1.29 0.01; H(l) 3.12 -1.19 1.98; H(l) -2.66 -1.23 2.01; H(l) 2.54 1.59 2.01"}}, "run_times": ["a search for a fragment's layers with the learned potential PET-MAD (128 atoms): 2,259 s on 16 vCPUs (AMD EPYC).", "anneals by molecular dynamics, and relaxations with a learned potential, and not DFT (96 atoms): 105 s on one shared H100.", "relaxations with a learned potential, and not DFT (96 atoms): 1 s on one shared H100.", "rev-vdW-DF2 relaxation of a slab in our DFT code, 5 runs (96 atoms): 73 to 269 s each on 16 vCPUs (AMD EPYC, Intel Xeon).", "rev-vdW-DF2 single point on a slab in our DFT code, with a search for lower electronic states, 4 runs (96 to 100 atoms): 28 to 680 s each on 16 vCPUs (AMD EPYC, Intel Xeon).", "a search for a fragment's poses with the learned potential PET-MAD (68 atoms): 51 s on 16 vCPUs (AMD EPYC).", "a search for a step's saddles with the learned potential PET-MAD, 2 runs (68 to 100 atoms): 246 to 1,245 s each on 16 vCPUs (AMD EPYC, Intel Xeon).", "a search for a fragment's poses among spectators with the learned potential PET-MAD (100 atoms): 512 s on 16 vCPUs (Intel Xeon).", "rev-vdW-DF2 search for a saddle and its ends in our DFT code, with the learned potential PET-MAD choosing the steps (100 atoms): 1,722 s on 16 vCPUs (Intel Xeon).", "r²SCAN+rVV10 single point on a slab in our DFT code, with a search for lower electronic states, 2 runs (96 to 100 atoms): 175 to 223 s each on 16 vCPUs (AMD EPYC).", "optB88-vdW single point on a slab in our DFT code, with a search for lower electronic states, 2 runs (96 to 100 atoms): 145 to 227 s each on 16 vCPUs (AMD EPYC, Intel Xeon).", "RPBE single point on a slab in our DFT code, with a search for lower electronic states, 2 runs (96 to 100 atoms): 86 to 133 s each on 16 vCPUs (Intel Xeon).", "rev-vdW-DF2 force constants of an adsorbate by finite differences in our DFT code (100 atoms): 726 s on 16 vCPUs (Intel Xeon)."]}